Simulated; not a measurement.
{"formula": "Cs2OsBrCl5", "space_group": "I4mm", "property": "orbital make-up of the electronic states", "method": {"name": "r²SCAN+rVV10, with Löwdin's projections of the states", "program": "our DFT code", "known_error": "In our tests on 61 crystals, our DFT code and VASP agreed within 0.05 eV on a centre and 1 point on a share nine times in ten, but another choice of orbitals often changes a share by 10 to 60% of itself, and typically moves a centre by 0.1 eV, or by 0.3 for an early metal's d and 0.7 for a metal's p."}, "notes": ["Our DFT code projects the states on free atoms' orbitals, made orthogonal by Löwdin's method, and our own script averages over energy, so counts and shares are approximate.", "A shell's centre is the mean energy of the middle 80% of its filled states, over all its element's atoms, and its marks are the means around their 10% and 90% points. Its count includes its share of the bonds, so a formally empty shell has one too.", "Energies are from the valence-band top, and states are counted down to −12 eV, or −17 for Cs 5p, Br 4p and Cl 3p. A shell may have gaps between its marks, so its centre is a mean and needn't be a level. Weight in a distant band can pull a mark far out, and the centre too.", "The shares of the highest filled and the lowest empty state are means over any states that are degenerate with them. Those within 0.3 eV can differ, since a flatter band nearby can outweigh that state.", "The rest of the states lies in shells that aren't named, such as most elements' outer s, or in no orbital, as between the atoms. Most metals' empty p shells aren't projected on, so their neighbours' counts and shares take in part of that weight.", "The empty d shell of Cs isn't projected on, so the other atoms' shares take in part of that weight.", "These states are calculated without spin–orbit coupling, which would split Br 4p, Cs 5p and Os 5d.", "The remaining notes are on the crystal's structure and ground state.", "Without a U, the gap in r²SCAN+rVV10 of a compound with moments on an open d shell can be several times too narrow.", "The magnetic orders were compared without spin–orbit coupling, which is strong on Os, and can change which is lowest.", "r²SCAN+rVV10 can choose the wrong magnetic order, or give one to a crystal that really has none."], "caution": "The crystal's structure or ground state is in some doubt; see the notes after the results.", "values": {"filled_shells": {"Cs 5p": {"electrons_per_atom": 6.0, "centre_eV": -7.51, "lower_mark_eV": -7.7, "upper_mark_eV": -6.9}, "Os 5d": {"electrons_per_atom": 6.1, "centre_eV": -3.55, "lower_mark_eV": -5.5, "upper_mark_eV": -0.4}, "Br 4p": {"electrons_per_atom": 5.4, "centre_eV": -2.62, "lower_mark_eV": -4.9, "upper_mark_eV": -1.5}, "Cl 3p": {"electrons_per_atom": 5.5, "centre_eV": -3.32, "lower_mark_eV": -5.5, "upper_mark_eV": -1.9}}, "shares_within_0.3_eV_of_the_valence_band_top_percent": {"Os 5d": 64, "Cl 3p": 24, "Br 4p": 9, "the rest": 3}, "shares_within_0.3_eV_of_the_conduction_band_bottom_percent": {"Os 5d": 71, "Cl 3p": 23, "Br 4p": 4, "the rest": 3}, "shares_of_the_highest_filled_state_percent": {"Os 5d": 62, "Cl 3p": 25, "Br 4p": 11, "the rest": 1}, "shares_of_the_lowest_empty_state_percent": {"Os 5d": 72, "Cl 3p": 22, "Br 4p": 1, "the rest": 5}}, "structure": {"cell": {"a": 7.235, "c": 10.18}, "sites": [["Cs", "4b", 0, 0.5, 0], ["Os", "2a", 0, 0, 0.2498], ["Br", "2a", 0, 0, 0.004], ["Cl", "2a", 0, 0, 0.4822], ["Cl", "8c", 0.2288, 0.2288, 0.25]], "relaxed_in": "r²SCAN+rVV10", "starting_structure": "a calculated one from the Alexandria database"}, "ground_state": {"method": "r²SCAN+rVV10", "program": "our DFT code", "energy_above_hull_meV_per_atom": 2, "magnetic_order": "antiferromagnetic", "kind_of_order_is_decided_in_this_method": false}, "notes_on_the_results": {"notes": ["The highest energy at which Cs 5p holds most of the states is −7.36 eV, and the next band begins 1.10 eV above that.", "The remaining notes are on the crystal's structure and ground state.", "The magnetic order is undecided, since the lowest states are too close to rank with confidence.", "By the formula's charges, its Os has four 5d electrons, and in an octahedron spin–orbit coupling usually leaves such an ion with no moment (J = 0). So the real crystal may well have no moments on Os, and no order of them. In our tests K₂OsBr₆ and Ba₂YIrO₆ kept their moments even with the coupling, though both are really non-magnetic (Warzanowski et al., doi:10.1103/PhysRevB.108.125120, 2023; and Hammerath et al., arXiv:1707.06027, 2017)."]}, "run_times": {"this_property": ["Our DFT code, r²SCAN+rVV10 single point with density of states, 2 runs (18 atoms, 405-point k-mesh for the density of states, spin-polarised): 4.5 min (75 k-points) and 7.5 min (196 k-points) on 16 vCPUs (Intel Xeon)."]}}